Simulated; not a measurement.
{"property": "XPS core-level shifts at a defect", "host": "cubic BN", "formula": "BN", "space_group": "F-43m", "defect": "C on a site of B next to an interstitial H", "symbol": "C_B–H_i(0)", "charge": 0, "series": ["Core-level shifts of C in cubic BN", "Core-level shifts of the host's atoms around a guest on a site of B next to an interstitial H in cubic BN"], "method": "Every value is calculated by DFT, and not measured, in the plane-wave PAW program VASP 6.6.1. The cell has 216 sites, on a lattice from r²SCAN in our DFT code, with one mean-value k-point, a cutoff of 410 eV and the PAW files B_GW, C, H and N. The start is the lowest state of this charge in an earlier search of many sites, shapes and spins, in r²SCAN and HSE06. Its relaxation is in the meta-GGA r²SCAN, as a closed shell. That state's bonds, charges and core levels are used to choose at most three atoms, within 5.5 Å of the defect. On that structure, r²SCAN, the screened hybrid HSE06 and the GGA PBEsol give each one's binding energy as the difference of two total energies (ΔSCF), without and with a whole core hole. Its electron leaves the cell, the valence electrons relax, and the atoms and the other core electrons are held. The hole has no spin, and there is no spin–orbit coupling. Such an energy holds a constant of the PAW file, so only its shift is given, from a reference in the same supercell. Our own code aligns each cell with the perfect one by its far atoms' core levels, and takes out the potential of a charged defect's images, as Kumagai and Oba's point charges (Phys. Rev. B 89, 195205) in the crystal's calculated static permittivity. Bader charges are from critic2, with the smooth valence density summed in the whole density's basins, so they can differ from all-electron ones. The warm-ups start from neutral atoms' density, which in a charged cell draws a harmless warning from VASP's mixer (BRMIX).", "definitions": "A positive shift is to a higher binding energy. It's that between two peaks of one sample, with one Fermi level, in the limit of few defects. A defect that moves the Fermi level also moves all the peaks together, which isn't counted. A charged defect's own potential is counted, with no screening by free carriers or by a nearby defect of the other sign. The initial-state part is from the Kohn–Sham core level in the ground state, and the screening part is the rest, which is negative where the electrons screen the hole better than at the reference. The final state is the one that an SCF with a closed shell reached, and there are no satellites, widths or intensities. Few atoms lie beside a dilute defect, so a shift doesn't show that its peak could be seen. A small v is a vacancy.", "lab_check": "This method missed its lab check, whose mark was a mean miss of 25%. On 36 shifts of a host's atom with one or two known bonds changed, r²SCAN's mean miss was 0.63 eV, or 56% of the measured shifts' mean size (59% in HSE06 and 52% in PBEsol). Of the 34 that were measured at 0.3 eV or more, it gave 33 the right sign and 1 almost no shift, but it gave the smaller shift of Si–H in silicon the wrong sign. All are lines of O, C, Si, Ge or As, so no metal's line was checked, and none was measured at a lone defect in a bulk crystal. They are of the same bond at a surface, at an interface or in a film, where its strain, screening and charge differ. Our shift was too large in 13 of the 14 where our defect was charged (mostly O–H), and too small in 15 of the 22 where it was neutral. On 6 shifts between two forms of a guest, mostly in heavily doped or implanted samples, r²SCAN's mean miss was 2.55 eV (89%), with every sign right. Most of that miss is from two shifts in SiO₂ between forms of opposite charge, which it made about 2.5 times too large.", "known_error": "In our tests in r²SCAN, a cell about twice as large moved 35 shifts at 16 charged defects by a mean 0.02 eV (1.5% of their mean size) and at most 0.08, and 12 shifts at 6 neutral ones by a mean 0.04 eV (6%) and at most 0.15, at a deep defect in silicon. A cutoff of 600 eV with harder PAW files for the light elements moved 20 shifts by a mean 0.01 eV (0.7%). Like atoms' core levels in the perfect cells differ by up to 0.04 eV, and mostly by under 0.01, so a shift of under 0.1 eV means little. Searching 61 defects again, with three times the random moves, found a lower state at 7 of their 183 stable charges (4%).", "notes": ["H has no core level."], "lines": [{"line": "C 1s", "atom": "C1", "which": "the defect's own C", "neighbours_in_r²SCAN": "1 H at 1.08 Å and 3 N at 1.48 Å", "Bader_charge_in_r²SCAN_e": 0.64, "against": "the line of C_N(-1) in the same crystal", "shift_eV": {"r²SCAN": 5.45, "HSE06": 5.49, "PBEsol": 5.25}, "agreement_between_methods": "The three methods agree on the sign. They span 0.24 eV, or 4% of their mean size.", "parts_in_r²SCAN_eV": {"initial_state": 5.47, "screening": -0.02}, "alignment_and_images_included_in_r²SCAN_eV": 0.55, "reference_sites_in_r²SCAN": [{"neighbours": "4 B at 1.55 Å", "Bader_charge_e": -2.47}]}, {"line": "N 1s", "atom": "N3", "which": "an N that is bonded to H, and is on or near a site of its own, 1.3 Å from the nearest part of the defect", "neighbours_in_r²SCAN": "1 H at 1.27 Å and 3 B at 1.47 Å", "Bader_charge_in_r²SCAN_e": -2.14, "against": "the line of N in the perfect crystal", "shift_eV": {"r²SCAN": -2.27, "HSE06": -2.38, "PBEsol": -2.2}, "agreement_between_methods": "The three methods agree on the sign. They span 0.18 eV, or 8% of their mean size.", "parts_in_r²SCAN_eV": {"initial_state": -2.35, "screening": 0.08}, "alignment_and_images_included_in_r²SCAN_eV": 0.02, "reference_sites_in_r²SCAN": [{"neighbours": "4 B at 1.56 Å", "Bader_charge_e": -2.19}]}, {"line": "N 1s", "atom": "N4", "which": "of the N at and around the defect, the one with the largest positive initial-state shift, which is on or near a site of its own, 1.5 Å from the nearest part of the defect", "neighbours_in_r²SCAN": "1 C at 1.48 Å and 3 B at 1.53 to 1.60 Å", "Bader_charge_in_r²SCAN_e": -1.84, "against": "the line of N in the perfect crystal", "shift_eV": {"r²SCAN": 0.92, "HSE06": 0.94, "PBEsol": 0.91}, "agreement_between_methods": "The three methods agree on the sign. They span 0.03 eV, or 3% of their mean size.", "parts_in_r²SCAN_eV": {"initial_state": 1.0, "screening": -0.08}, "alignment_and_images_included_in_r²SCAN_eV": 0.02, "reference_sites_in_r²SCAN": [{"neighbours": "4 B at 1.56 Å", "Bader_charge_e": -2.19}]}], "structure_in_r²SCAN": {"shape": "One C lies 0.38 Å from a 4-fold site of B, with 1 H at 1.08 Å and 3 N at 1.48 Å. One H lies between the sites, with 1 C at 1.08 Å and 1 N at 1.27 Å. Those two atoms are 1.08 Å apart.", "largest_force_eV_per_Å": 0.02, "triplet_above_the_closed_shell_at_this_structure_and_k_point_eV": 3.64, "nearest_and_most_shifted_atoms": {"columns": "atom, x, y and z (Å from the defect's middle), Bader charge (e), and initial-state shift (eV; B 1s, C 1s and N 1s) from its own site in the perfect crystal, or for one of the defect's own atoms from its reference", "rows": ["C1 -0.310 -0.311 -0.311 +0.64 +5.47", "H2 0.310 0.311 0.311 +0.37 –", "N3 1.043 1.042 1.045 -2.14 -2.35", "N4 0.730 -1.052 -1.051 -1.84 +1.00", "N5 -1.052 0.729 -1.051 -1.84 +1.00", "N6 -1.051 -1.052 0.731 -1.84 +1.00", "B7 1.761 1.760 -0.018 +2.21 -0.51", "B8 -0.019 1.760 1.762 +2.21 -0.52", "B9 1.761 -0.020 1.762 +2.21 -0.52", "B10 -1.951 -0.122 -1.951 +2.20 -0.05", "B11 -0.121 -1.952 -1.951 +2.20 -0.05", "B12 -1.951 -1.952 -0.120 +2.20 -0.04", "B13 -0.084 1.693 -1.892 +2.19 +0.29", "B14 1.694 -0.085 -1.892 +2.19 +0.29", "B15 -1.892 1.693 -0.083 +2.19 +0.29", "B16 1.694 -1.893 -0.083 +2.19 +0.29", "N17 2.678 2.677 0.827 -2.20 -0.33"]}, "references": {"C_N(-1)": "One C lies on a 4-fold site of N, with 4 B at 1.55 Å."}, "primitive_cell_Å": ["1.8049 -1.8049 0.0000", "-1.8049 0.0000 -1.8049", "1.8049 1.8049 0.0000"], "supercell_matrix": [[-3, 0, 3], [-3, 0, -3], [-3, -6, -3]], "nearest_image_Å": 10.8}, "run_times": ["r²SCAN relaxation in VASP, with core levels and a triplet's single point, 2 runs (216 to 217 atoms): 318 to 712 s each on 16 vCPUs (AMD EPYC).", "r²SCAN relaxation of the perfect cell in VASP, with core levels (216 atoms): 154 s on 16 vCPUs (AMD EPYC).", "r²SCAN single point in VASP, and its Bader charges in critic2, 3 runs (216 to 217 atoms): 117 to 168 s each on 16 vCPUs (AMD EPYC, Intel Xeon).", "r²SCAN single points without a core hole and with each, in VASP, from a semilocal warm-up, 3 runs (216 to 217 atoms): 273 to 410 s each on 16 vCPUs (AMD EPYC).", "HSE06 single point without a core hole, in VASP, from a semilocal warm-up, 3 runs (216 to 217 atoms): 352 to 555 s each on 16 vCPUs (AMD EPYC, Intel Xeon).", "HSE06 single point with a core hole, in VASP, from a semilocal warm-up, 5 runs (216 to 217 atoms): 319 to 2,332 s each on 16 vCPUs (AMD EPYC, Intel Xeon).", "PBEsol single points without a core hole and with each, in VASP, from a semilocal warm-up, 3 runs (216 to 217 atoms): 101 to 227 s each on 16 vCPUs (AMD EPYC).", "PBEsol single point without a core hole, in VASP, from a semilocal warm-up (216 atoms): 150 s on 16 vCPUs (AMD EPYC)."]}